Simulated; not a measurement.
{"formula": "ScRhPdSb", "space_group": "F-43m", "property": "relaxed structure and formation energy", "method": {"name": "r²SCAN", "program": "dft", "known_error": "On compounds other than oxides and halides in our tests, it missed measured formation enthalpies by 0.06 eV per atom and volumes by 1.6% on average. Its competing phases and elements may have used any of our builds. Put on one zero, their energies agreed within 0.13 meV per atom in nine of ten, but about one magnetic run in fifty ended in another state."}, "notes": ["A learned potential took the relaxation's first steps, and DFT finished it. No distortion of lower symmetry was looked for, except any that an order of spins or orbitals brings, so the crystal may be unstable against one.", "The values with spin–orbit coupling rest on a further run, with no atom moved. All the others leave it out.", "The hull is built from a list of measured and predicted phases of these elements, in the same method. Most of those were relaxed by a learned potential and then loosely by DFT, which in a few left the potential's cell as it was.", "In our tests the cohesive energies of 22 transition metals missed by 0.4 eV per atom on average, and a compound carries its elements' errors in proportion.", "The states at the Fermi level are averaged over about 0.1 eV.", "Our list of phases has no other structure of this formula, so none was compared."], "structure": {"cell": {"a": 6.49}, "sites": [["Sc", "4a", 0, 0, 0], ["Rh", "4c", 0.25, 0.25, 0.25], ["Pd", "4d", 0.75, 0.75, 0.75], ["Sb", "4b", 0.5, 0.5, 0.5]], "relaxed_in": "r²SCAN", "before_relaxation": {"source": "a calculated one from the Alexandria database", "space_group": "F-43m", "cell": {"a": 6.536}, "sites": [["Sc", "4a", 0, 0, 0], ["Rh", "4c", 0.25, 0.25, 0.25], ["Pd", "4d", 0.75, 0.75, 0.75], ["Sb", "4b", 0.5, 0.5, 0.5]]}}, "values": {"formation_energy_eV_per_atom": -0.82, "energy_above_hull_meV_per_atom": 114, "cohesive_energy_eV_per_atom": 4.85, "band_gap_eV": 0.0, "states_at_fermi_level_per_eV_per_atom": 0.51, "unenhanced_sommerfeld_coefficient_mJ_per_K2_per_mol_of_atoms": 1.2, "density_g_per_cm3": 9.14, "volume_Å3_per_atom": 17.08, "magnetic_order": "none", "formation_energy_with_spin_orbit_eV_per_atom": -0.813, "band_gap_with_spin_orbit_eV": 0.0, "states_at_fermi_level_with_spin_orbit_per_eV_per_atom": 0.51, "dimensions_of_bonding": 3, "is_polar": false, "nearest_neighbours_Å": {"Rh–Sb": 2.81, "Sc–Pd": 2.81, "Sc–Rh": 2.81}, "neighbours": {"Sc": "4 Rh at 2.81 Å, 4 Pd at 2.81 Å and 6 Sb at 3.24 Å", "Rh": "4 Sb at 2.81 Å, 4 Sc at 2.81 Å and 6 Pd at 3.24 Å", "Pd": "4 Sc at 2.81 Å, 4 Sb at 2.81 Å and 6 Rh at 3.24 Å", "Sb": "4 Rh at 2.81 Å, 4 Pd at 2.81 Å and 6 Sc at 3.24 Å"}, "lowest_mixture_of_other_formulas": [{"formula": "ScPdSb", "space_group": "F-43m", "share_of_atoms": 0.438, "formation_energy_eV_per_atom": -1.141, "structure_is_from": "the Materials Project"}, {"formula": "Sc2Rh5Sb", "space_group": "Pbam", "share_of_atoms": 0.333, "formation_energy_eV_per_atom": -0.864, "structure_is_from": "Alexandria"}, {"formula": "ScPd5Sb", "space_group": "P4/mmm", "share_of_atoms": 0.146, "formation_energy_eV_per_atom": -0.713, "structure_is_from": "OQMD"}, {"formula": "RhSb", "space_group": "Pnma", "share_of_atoms": 0.083, "formation_energy_eV_per_atom": -0.524, "structure_is_from": "the Materials Project"}], "energy_above_that_mixture_meV_per_atom": 114}, "notes_on_the_results": {"notes": ["The formation energy is relative to hcp Sc (ferromagnetic in r²SCAN, unlike the real metal; the moments lower that metal by about 40 meV per Sc atom), fcc Rh, fcc Pd (ferromagnetic in r²SCAN, unlike the real metal; the moments lower that metal by about 10 meV per Pd atom) and rhombohedral Sb.", "No lower state came from starting with parallel or opposed spins."]}, "run_times": {"relaxation_and_ground_state": ["The learned potential PET-MAD, first guess at the structure, which DFT may not use (4 atoms): 9 s on 4 vCPUs (Intel Xeon).", "r²SCAN single point, 7 runs: from 5 s (4 atoms, 8×8×8 k-mesh, spin-polarised, light settings) to 30 s (8 atoms, 256 k-points, spin-polarised, light settings) on 4 vCPUs, summing to 1.7 min.", "r²SCAN relaxation, 2 runs (4 atoms, 4 steps): 11 s (8×8×8 k-mesh) and 11 s (15×15×15 k-mesh) on 4 vCPUs.", "r²SCAN single point with band energies (4 atoms, 9×9×9 k-mesh, bands at 108 k-points): 7 s on 4 vCPUs (AMD EPYC).", "r²SCAN single point with density of states (4 atoms, 2,000 k-points): 7 s on 4 vCPUs (AMD EPYC).", "r²SCAN+SOC single point with density of states (4 atoms, 2,000 k-points): 9 s on 16 vCPUs (AMD EPYC).", "Together these used 12 vCPU-minutes."]}}